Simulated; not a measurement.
{"formula": "Rb4Cd2PbSn", "space_group": "Amm2", "property": "effective masses", "method": {"name": "r²SCAN without spin–orbit coupling or phonons, as the bare bands' conductivity masses, averaged over each edge's carriers at 300 K", "program": "The DFT code and BoltzTraP2 26.3.1", "known_error": "In our tests against HSE06 with spin–orbit coupling, r²SCAN's mean masses were 8% off for the electrons of 12 semiconductors and 13% off for the holes of nine, which were mostly too light."}, "notes": ["A carrier's mass is the harmonic mean over directions.", "The distance to the next band is the least at one k-point, among the states within 0.1 eV of the edge.", "Coordinates of k are in the reciprocal axes of the conventional cell.", "The remaining notes are on the crystal's structure and ground state.", "Without spin–orbit coupling, the gap in r²SCAN of a compound of Pb, Bi or Po can be far wider than the real one, as it is in PbTe and Bi₂Te₃."], "values": {"electron_mass_mₑ": 0.55, "electron_masses_by_direction_mₑ": {"along a": 0.36, "along b": 0.55, "along c": 1.3}, "electron_density_of_states_mass_mₑ": 0.64, "effective_density_of_conduction_states_at_300_K_per_cm3": 1.3e+19, "conduction_bottom_at": "Γ", "distance_to_the_next_conduction_band_eV": 0.31, "hole_mass_mₑ": 1.1, "hole_masses_by_direction_mₑ": {"along b": 0.64, "along a": 1.3, "along c": 3.1}, "hole_density_of_states_mass_mₑ": 1.3, "effective_density_of_valence_states_at_300_K_per_cm3": 3.8e+19, "valence_top_at": "zone-boundary point k = (0, 1, 0)", "distance_to_the_next_valence_band_eV": 0.43}, "structure": {"cell": {"a": 6.759, "b": 11.486, "c": 8.768}, "sites": [["Rb", "4d", 0, 0.1697, 0], ["Rb", "4e", 0.5, 0.1712, 0.2919], ["Cd", "4c", 0.2515, 0, 0.6499], ["Pb", "2a", 0, 0, 0.39], ["Sn", "2b", 0.5, 0, 0.9032]], "relaxed_in": "r²SCAN", "starting_structure": "a calculated one from the Open Quantum Materials Database"}, "ground_state": {"method": "r²SCAN", "program": "dft", "energy_above_hull_meV_per_atom": 0, "magnetic_order": "none"}, "run_times": {"this_property": ["r²SCAN single point with band energies, 2 runs (8 atoms, 72 k-points): 29 s (bands at 36 k-points) and 44 s (bands at 64 k-points) on 4 vCPUs (Intel Xeon).", "r²SCAN single point with band energies, 4 runs (8 atoms, 72 k-points): from 13 s (bands at 320 k-points) to 17 s (bands at 218 k-points) on 16 vCPUs (AMD EPYC), summing to 59 s.", "BoltzTraP2, band interpolation and Boltzmann transport (8 atoms, 5 bands, 532 irreducible k-points): 14 s on 4 vCPUs (AMD EPYC).", "Together these used 22 vCPU-minutes."]}}